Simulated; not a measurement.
{"formula": "WOF3", "space_group": "P2_12_12_1", "property": "lattice thermal conductivity", "of": {"temperature_K": 600}, "method": {"name": "the phonons' Boltzmann equation with three-phonon, four-phonon and isotope scattering but none by spins, and wave-like tunnelling between branches, on forces from r²SCAN+U", "program": "The DFT code, phono3py 4.13 and FourPhonon 1.3, with our own scripts for the force constants", "known_error": "In our test of r²SCAN near 300 K on 7 crystals with such strongly damped phonons, it was typically a factor of 1.4 from the measured value, and mostly too low. None of those was a metal or a magnet, or held hydrogen."}, "notes": ["The crystal is taken as perfectly ordered, and any mixing of its elements on one kind of site, as in a solid solution, would usually lower the conductivity, and greatly if their masses differ widely.", "The conductivity is a mean over directions, for the perfect lattice as it is at 0 K, whether or not that survives to this temperature.", "The force constants were fitted to the forces in 66 randomly displaced supercells, with Born charges found by perturbation theory with PBEsol+U, on the crystal as relaxed in that, with a U of 6.2 eV on W.", "The forces are those of the antiferromagnetic state that was calculated, at 0 K. Heat that the spins carry is left out, and so is their scattering of phonons. That scattering would lower the lattice's part, above all where the spins are disordered. In our test at 300 K, MnF₂, MnO and MnTe, and NiO and Fe₂O₃ with a U, came out at 0.7 to 1.4 times their measured conductivities, but Cr₂O₃ at 3.4 times.", "The strongest bonds set the cubic forces' share, which says little of a loosely held atom.", "The carriers' medians are weighted by the heat that each mode carries, and that of the free path needn't be the product of the other two. These medians follow whichever modes still carry the heat, so more scattering can raise them.", "Branches are counted from the lowest at each wavevector.", "The phonons' mesh has 315 wavevectors, and a listed mode's share of the heat is that of all its equivalent wavevectors together. The modes nearest Γ also stand for the longer waves that the mesh misses, so their shares, and those of the lowest frequencies, depend on the mesh. The four-phonon rates are sampled at random, so the lifetime and share of a mode that is scattered mostly that way can be far off.", "Tunnelling between branches is in the conductivity, and is left out of the shares of the heat and of the medians.", "An element's sites are numbered in the order in which the structure lists them.", "The heat capacity and the diffusivity too are the vibrations' alone.", "Wavevectors q are in the reciprocal axes of the conventional cell.", "The values leave out spin–orbit coupling.", "The remaining notes are on the crystal's structure and ground state.", "The gap in r²SCAN+U may be too narrow, but a U on Mo or W can also open a gap in a crystal that is really a metal.", "The magnetic orders were compared without spin–orbit coupling, which is strong on W, and can change which is lowest.", "r²SCAN+U can choose the wrong magnetic order, or give one to a crystal that really has none.", "A U can give moments to a compound with one d electron that really has none, as it does the metal SrVO₃, and VO₂, whose ions really pair."], "caution": "Some of these results are doubtful; see the notes after them.", "values": {"conductivity_W_per_m_K": 1.4, "conductivity_by_axis_W_per_m_K": {"a": 1.0, "b": 1.8, "c": 1.4}, "isotopically_pure_conductivity_W_per_m_K": 1.4, "conductivity_in_100_nm_grains_W_per_m_K": 1.3, "conductivity_by_axis_within_one_100_nm_grain_W_per_m_K": {"a": 0.95, "b": 1.6, "c": 1.2}, "frequency_below_which_heat_is_carried_in_100_nm_grains_cm-1": {"50%": 47, "90%": 781}, "percent_of_heat_by_the_lowest_three_branches_in_100_nm_grains": 59, "lattice_thermal_diffusivity_mm2_per_s": 0.47, "isochoric_heat_capacity_MJ_per_m3_K": 2.95, "heat_carriers": {"median_free_path_nm": 6.3, "median_speed_km_per_s": 1.9, "median_lifetime_ps": 3.6, "percent_of_heat_capacity_that_carries_half_the_heat": 1.2}, "frequency_below_which_heat_is_carried_cm-1": {"50%": 41, "90%": 765}, "percent_of_heat_by_frequency_cm-1": {"0 to 100": 75, "100 to 200": 5, "200 to 300": 3, "300 to 400": 3, "400 to 500": 1, "500 to 600": 0, "600 to 700": 1, "700 to 800": 5, "800 to 900": 7}, "percent_of_heat_by_branch": {"1": 24, "2": 23, "3": 17, "4": 6, "5": 3, "6": 2, "7 to 60": 26}, "modes_that_carry_the_most_heat": [{"branch": 3, "at": "q = (1/9, 0, 0)", "equivalent_wavevectors": 2, "frequency_cm-1": 19, "speed_km_per_s": 2.5, "lifetime_ps": 23, "percent_of_heat": 2.4}, {"branch": 1, "at": "q = (1/9, 1/7, 1/5)", "equivalent_wavevectors": 8, "frequency_cm-1": 24, "speed_km_per_s": 2.2, "lifetime_ps": 8.5, "percent_of_heat": 2.4}, {"branch": 2, "at": "q = (0, 1/7, 0)", "equivalent_wavevectors": 2, "frequency_cm-1": 20, "speed_km_per_s": 2.1, "lifetime_ps": 24, "percent_of_heat": 2.3}, {"branch": 2, "at": "q = (0, 0, 1/5)", "equivalent_wavevectors": 2, "frequency_cm-1": 19, "speed_km_per_s": 2.5, "lifetime_ps": 20, "percent_of_heat": 2.1}, {"branch": 1, "at": "q = (0, 0, 1/5)", "equivalent_wavevectors": 2, "frequency_cm-1": 15, "speed_km_per_s": 2.0, "lifetime_ps": 27, "percent_of_heat": 1.9}, {"branch": 3, "at": "q = (0, 1/7, 0)", "equivalent_wavevectors": 2, "frequency_cm-1": 31, "speed_km_per_s": 3.3, "lifetime_ps": 8.3, "percent_of_heat": 1.9}, {"branch": 3, "at": "q = (0, 1/7, 1/5)", "equivalent_wavevectors": 4, "frequency_cm-1": 41, "speed_km_per_s": 2.9, "lifetime_ps": 6.3, "percent_of_heat": 1.8}, {"branch": 2, "at": "q = (0, 1/7, 1/5)", "equivalent_wavevectors": 4, "frequency_cm-1": 24, "speed_km_per_s": 2.1, "lifetime_ps": 11, "percent_of_heat": 1.7}], "heat_capacity_weighted_anharmonic_linewidth_percent_of_frequency": 6.0, "that_linewidth_without_four_phonon_scattering_percent": 3.7, "cubic_forces_at_classical_thermal_displacements_percent_of_harmonic": 25, "four_phonon_percent_of_heat_carrying_phonons_scattering": 22, "tunnelling_percent_of_conductivity": 28}, "structure": {"cell": {"a": 5.103, "b": 5.555, "c": 9.226}, "sites": [["W", "4a", 0.1521, 0.1272, 0.1424], ["O", "4a", 0.0152, 0.3785, 0.2418], ["F", "4a", 0.0286, 0.8982, 0.7407], ["F", "4a", 0.1712, 0.6448, 0.4978], ["F", "4a", 0.2394, 0.1052, 0.5097]], "relaxed_in": "r²SCAN+U (U = 3 eV on W)", "starting_structure": "a calculated one from the Materials Project"}, "ground_state": {"method": "r²SCAN+U", "program": "dft", "energy_above_hull_meV_per_atom": 0, "magnetic_order": "antiferromagnetic"}, "notes_on_the_results": {"notes": ["Those differ slightly, which adds to the error of any difference between the runs, and can by itself fail a check.", "The conductivity would be 26% higher without four-phonon scattering, and 1% lower in the relaxation-time approximation.", "Our own correction for the longest sound waves, which phono3py's mesh samples poorly, gives 9% of the conductivity.", "The grains' walls are taken to scatter every phonon. The conductivity in grains includes 0.39 W/(m K) of tunnelling, which was calculated again with the walls' scattering added to the modes' widths. The values by axis within one grain include tunnelling.", "Tunnelling isn't calculated again for the mean values without four-phonon scattering and with one isotope of each element, but is held at 0.39 W/(m K).", "By the fitted force constants, the lowest optical mode at Γ is 38 cm⁻¹, with 57% of its kinetic energy on W and 36% on F (23% on F1 and 11% on F3); and the lowest mode of the waves that double the cell, at q = (0, 0, 1/2), is 33 cm⁻¹, moving the atoms mostly along b, with 69% of its kinetic energy on W and 23% on F (13% on F1). Under 40 cm⁻¹ the fit can be off by tens of cm⁻¹, and can hide a weak instability. A mode can be low because its atoms are heavy, so these shares needn't show which atom is held most loosely.", "At 600 K its phonons are strongly damped. Heat then also shifts their frequencies, which is left out, and can change the value by a third or more.", "A separate calculation of its harmonic spectrum, by frozen waves, found no imaginary mode at its own wavevectors."]}, "run_times": {"this_property": ["Drawing of randomly displaced supercells: 2 s on 4 vCPUs (AMD EPYC).", "r²SCAN+U single point, 73 runs (spin-polarised): from 22 s (60 atoms, 8 k-points) to 1.7 min (100 atoms, 12 k-points) on 16 vCPUs, summing to 68 min.", "r²SCAN+U single point (100 atoms, 6 k-points, spin-polarised): 4.5 min on 16 vCPUs (AMD EPYC).", "PBEsol+U single point, 4 runs (20 atoms, spin-polarised): from 10 s (18 k-points, light settings) to 23 s (36 k-points) on 4 vCPUs (AMD EPYC), summing to 64 s.", "PBEsol+U single point (20 atoms, 150 k-points, spin-polarised): 24 s on 16 vCPUs (AMD EPYC).", "PBEsol+U search for the lowest filling of the orbitals, 2 runs (20 atoms, spin-polarised, light settings): 9 s (8 k-points) and 76 s (12 k-points) on 4 vCPUs (AMD EPYC).", "PBEsol+U relaxation, 2 runs (20 atoms, 36 k-points, spin-polarised): 12 s (2 steps) and 35 s (14 steps) on 16 vCPUs (AMD EPYC).", "PBEsol+U single point with band energies, 2 runs (20 atoms, 150 k-points, spin-polarised): 23 s (bands at 29 k-points) and 45 s (bands at 92 k-points) on 16 vCPUs (AMD EPYC).", "PBEsol+U DFPT permittivity and Born charges with their ground state (20 atoms, 75 k-points, further k-points of its own for the field's response, spin-polarised): 67 s on 16 vCPUs (AMD EPYC).", "phono3py and FourPhonon, phonon Boltzmann transport with three-phonon scattering and randomly sampled four-phonon processes, after a fit of force constants to given forces (20 atoms, 315 three-phonon q-points): 6.1 min on 16 vCPUs (AMD EPYC).", "Together these used 22 vCPU-hours."]}}